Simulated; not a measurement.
{"formula": "La2CoAu", "space_group": "Amm2", "property": "Mössbauer parameters", "of": {"nucleus": "197Au"}, "method": {"name": "r²SCAN", "program": "dft", "known_error": "Those of linear gold(I) were 11 to 38% too small, and those of square-planar gold(III) up to 1.9 mm/s off, most of all where the measured one is near zero."}, "notes": ["Spin–orbit coupling is left out, which can move the gradients at and beside Au. In our tests it moved some heavy elements' by next to nothing, and Bi's in Bi₂Se₃ by over half.", "Where the asymmetry is near 1, the signs and Vzz's axis say little.", "The line was fitted to shifts from −1.47 to +2.45 mm/s, so one outside that range may be further off.", "The remaining notes are on the crystal's structure and ground state.", "r²SCAN puts the magnetic metals Cr, Fe and Co too low in energy beside many of their compounds, so one that has been made can seem unstable, most of all where that element is among its competing phases."], "structure": {"cell": {"a": 4.554, "b": 4.21, "c": 10.402}, "sites": [["La", "2a", 0, 0, 0], ["La", "2b", 0.5, 0, 0.3022], ["Co", "2a", 0, 0, 0.7823], ["Au", "2b", 0.5, 0, 0.5954]], "relaxed_in": "r²SCAN", "starting_structure": "a calculated one from the Alexandria database"}, "values": {"sites": {"Au": {"isomer_shift_mm_per_s": null, "quadrupole_splitting_mm_per_s": 1.9, "Vzz_1e21_V_per_m2": 15.6, "asymmetry": 0.97}}}, "ground_state": {"method": "r²SCAN", "program": "dft", "energy_above_hull_meV_per_atom": 151, "magnetic_order": "none"}, "notes_on_the_results": {"notes": ["The parameters are for atoms at rest. Velocities are for the γ ray of 77.3 keV. The splitting has the sign of eQVzz, for the ground level's tabulated quadrupole moment Q of +547 mb (Stone, IAEA, INDC(NDS)-0833, 2021).", "At Au the isomer shift comes out as +7.79 mm/s.", "At Au the asymmetry is so near 1 that the quadrupole splitting and Vzz have no sign.", "By Löwdin's projections in the DFT code, Au's d orbitals hold 9.55 electrons, and dxy + dx²−y² − (dxz + dyz)/2 − dz² is −0.02, with z along the axis of Vzz. These counts move charge from anions to cations, so they compare only between sites with like neighbours, and to about 0.03 electron. A positive imbalance makes Vzz more positive, but uneven p orbitals, which aren't counted, often outweigh it.", "The isomer shift is against a source in Pt, from the density at the nucleus by a straight line that is fitted to the measured shifts of 12 sites. It misses those by nearly a fifth of their range, so the shift isn't given as a value."]}, "run_times": {"this_property": ["r²SCAN single point with electric field gradients (4 atoms, 10,240 k-points): 88 s on 16 vCPUs (Intel Xeon).", "r²SCAN single point with electric field gradients on a coarser k-mesh as a check (4 atoms, 3,960 k-points): 67 s on 4 vCPUs (Intel Xeon).", "r²SCAN single point (4 atoms, 2,112 k-points): 99 s on 4 vCPUs (Intel Xeon).", "Together these used 35 vCPU-minutes."]}}